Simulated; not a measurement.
{"formula": "HfZrGa", "space_group": "Fmmm", "property": "relaxed structure and formation energy", "method": {"name": "r²SCAN", "program": "dft", "known_error": "On alloys and other crystals with few anions or none in our tests, it missed measured formation enthalpies by 0.05 eV per atom and volumes by 1.5% on average."}, "notes": ["A learned potential took the relaxation's first steps, and DFT finished it. No distortion of lower symmetry was looked for, except any that an order of spins or orbitals brings, so the crystal may be unstable against one.", "The values with spin–orbit coupling rest on a further run, with no atom moved. All the others leave it out.", "The hull is built from a list of measured and predicted phases of these elements, in the same method. Most of those were relaxed by a learned potential and then loosely by DFT, which in a few left the potential's cell as it was.", "In our tests the cohesive energies of 22 transition metals missed by 0.4 eV per atom on average, and a compound carries its elements' errors in proportion.", "The states at the Fermi level are averaged over about 0.1 eV.", "The formation energy is relative to hcp Hf, ω-Zr (lower in r²SCAN than its usual form) and α-Ga.", "Our list of phases has no other structure of this formula, so none was compared."], "values": {"formation_energy_eV_per_atom": -0.499, "energy_above_hull_meV_per_atom": 3, "cohesive_energy_eV_per_atom": 5.46, "band_gap_eV": 0.0, "states_at_fermi_level_per_eV_per_atom": 0.82, "unenhanced_sommerfeld_coefficient_mJ_per_K2_per_mol_of_atoms": 1.93, "density_g_per_cm3": 9.43, "volume_Å3_per_atom": 19.92, "magnetic_order": "none", "formation_energy_with_spin_orbit_eV_per_atom": -0.499, "band_gap_with_spin_orbit_eV": 0.0, "states_at_fermi_level_with_spin_orbit_per_eV_per_atom": 0.82, "dimensions_of_bonding": 3, "is_polar": false, "nearest_neighbours_Å": {"Ga–Ga": 2.69, "Hf–Ga": 2.84, "Zr–Zr": 2.84}, "neighbours": {"Hf": "4 Ga at 2.84 Å, 3 Hf (1 at 2.97 and 2 at 3.23 Å) and 8 Zr (4 at 3.38 and 4 at 3.57 Å)", "Zr": "3 Zr (1 at 2.84 and 2 at 3.25 Å), 4 Ga at 2.88 Å and 8 Hf (4 at 3.38 and 4 at 3.57 Å)", "Ga": "2 Ga at 2.69 Å, 4 Hf at 2.84 Å and 4 Zr at 2.88 Å"}, "lowest_mixture_of_other_formulas": [{"formula": "Hf2Zr3Ga3", "space_group": "P6_3/mcm", "share_of_atoms": 0.889, "formation_energy_eV_per_atom": -0.564, "structure_is_by_analogy": true}, {"formula": "Hf", "share_of_atoms": 0.111}], "energy_above_that_mixture_meV_per_atom": 3}, "structure": {"cell": {"a": 5.378, "b": 9.338, "c": 9.521}, "sites": [["Hf", "8i", 0, 0, 0.1559], ["Zr", "8h", 0, 0.348, 0], ["Ga", "8f", 0.25, 0.25, 0.25]], "relaxed_in": "r²SCAN", "before_relaxation": {"source": "a calculated one from the Alexandria database", "space_group": "Fmmm", "cell": {"a": 5.375, "b": 9.407, "c": 9.576}, "sites": [["Hf", "8i", 0, 0, 0.1552], ["Zr", "8h", 0, 0.3479, 0], ["Ga", "8f", 0.25, 0.25, 0.25]]}}, "notes_on_the_results": {"notes": ["The relaxed crystal is itself among the listed phases, one from Alexandria.", "No lower state came from starting with parallel or opposed spins."]}, "run_times": {"relaxation_and_ground_state": ["The learned potential PET-MAD, first guess at the structure, which DFT may not use (6 atoms): 13 s on 4 vCPUs (AMD EPYC).", "r²SCAN single point, 17 runs: from 5 s (6 atoms, 256 k-points, light settings) to 3.1 min (12 atoms, 128 k-points, spin-polarised, light settings) on 4 vCPUs, summing to 19 min.", "r²SCAN relaxation (6 atoms, 7×7×7 k-mesh, 6 steps): 39 s on 4 vCPUs (AMD EPYC).", "r²SCAN single point with band energies (6 atoms, 360 k-points, bands at 280 k-points): 7 s on 16 vCPUs (AMD EPYC).", "r²SCAN single point with density of states (6 atoms, 162 k-points, 1,296-point k-mesh for the density of states): 25 s on 4 vCPUs (AMD EPYC).", "r²SCAN+SOC single point with density of states (6 atoms, 162 k-points, 1,296-point k-mesh for the density of states): 41 s on 16 vCPUs (AMD EPYC).", "Together these used 93 vCPU-minutes."]}}